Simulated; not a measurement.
{"formula": "K3NaCr2Br9", "space_group": "P-3m1", "property": "band gap", "method": {"name": "HSE06, without phonons or spin–orbit coupling", "program": "dft", "known_error": "In our tests on 44 magnetic insulators of 3d metals, HSE06 missed the measured gap, mostly an edge of absorption, by 0.7 eV on average, and was usually too wide."}, "notes": ["HSE06 can hold up moments and open a false gap in a compound that is really a metal, as many with one d electron or a mixed valence are.", "The remaining notes are on the crystal's structure and ground state.", "r²SCAN+U+rVV10 can choose the wrong magnetic order, or give one to a crystal that really has none."], "caution": "The crystal's structure or ground state is in some doubt; see the notes after the results.", "structure": {"cell": {"a": 7.432, "c": 9.195}, "sites": [["K", "1a", 0, 0, 0], ["K", "2d", "1/3", "2/3", 0.344], ["Na", "1b", 0, 0, 0.5], ["Cr", "2d", "1/3", "2/3", 0.8358], ["Br", "3e", 0.5, 0, 0], ["Br", "6i", 0.1724, 0.8276, 0.6813]], "relaxed_in": "r²SCAN+U+rVV10 (U = 1 eV on Cr)", "starting_structure": "a calculated one from the Alexandria database"}, "values": {"band_gap_eV": 0.43, "gap_type": "direct", "valence_top_at": "L", "conduction_bottom_at": "L", "least_direct_gap_eV": 0.43, "sizes_of_the_largest_moments_within_atomic_spheres_μB": {"Cr": 3.25}}, "ground_state": {"method": "r²SCAN+U+rVV10", "program": "dft", "energy_above_hull_meV_per_atom": 55, "band_gap_eV": 0.22, "magnetic_order": "ferromagnetic", "kind_of_order_is_decided_in_this_method": false}, "notes_on_the_results": {"notes": ["Both edges belong to the majority spin.", "The remaining notes are on the crystal's structure and ground state.", "The magnetic order is undecided, since an order that lay near or below parallel spins in rougher runs has no final run on this structure.", "A distortion to a lower symmetry strains the crystal by up to 1.1% and shifts atoms by up to 0.06 Å, which is averaged out in the structure that is given."]}, "run_times": {"this_property": ["HSE06 single point with band energies, 3 runs (15 atoms, 3×3×3 k-mesh, spin-polarised): from 31 s to 60 s (both of those: bands at 13 k-points) on 32 vCPUs, summing to 2.5 min.", "PBEsol+U single point, 2 runs (15 atoms, 8 k-points, spin-polarised): 7 s each on 4 vCPUs (AMD EPYC).", "PBEsol+U search for the lowest filling of the orbitals (15 atoms, 8 k-points, spin-polarised, light settings): 21 s on 4 vCPUs (AMD EPYC).", "Together these used 81 vCPU-minutes."]}}